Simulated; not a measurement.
{"formula": "CoN2F2", "space_group": "P-3m1", "property": "magnetic ordering temperature, exchange couplings and magnons", "method": {"name": "r²SCAN+rVV10 fit to collinear orders' energies, with a classical Monte Carlo", "program": "The DFT code and UppASD 6.0.2", "known_error": "On insulators in our tests, it came within a quarter of the measured ordering temperature for 8 of 17, and was mostly too high."}, "notes": ["These values belong to the calculated collinear order, which may well not be the real one, and another order would have others.", "The couplings are from the energies of collinear orders, with the relaxed crystal held. 14 runs were made, in cells of up to 20 atoms. The k-meshes have 32 to 72 points.", "The model leaves out anisotropy, which can hold a collinear order against a small gain.", "The Curie–Weiss temperature is much rougher than an ordering temperature, and can have the wrong sign where couplings compete.", "A coupling's neighbours are the number of such pairs that an atom of its first site has, on average.", "With the same couplings, quantum spins S would have mean-field and Curie–Weiss temperatures (S + 1)/S times as large as these classical ones.", "The remaining notes are on the crystal's structure and ground state.", "Without a U, the gap in r²SCAN+rVV10 of a compound with moments on an open d shell can be several times too narrow.", "r²SCAN+rVV10 can choose the wrong magnetic order, or give one to a crystal that really has none."], "caution": "Some of these results are doubtful; see the notes after them.", "structure": {"cell": {"a": 3.197, "c": 7.674}, "sites": [["Co", "1a", 0, 0, 0], ["N", "2c", 0, 0, 0.4288], ["F", "2d", "1/3", "2/3", 0.1176]], "relaxed_in": "r²SCAN+rVV10", "starting_structure": "a calculated one from the Alexandria database"}, "values": {"neel_temperature_K": null, "mean_field_temperature_K": null, "curie_weiss_temperature_K": -9.8, "model_keeps_the_order": false, "magnon_bandwidth_meV": null, "mean_spins_with_what_they_induce_μB": {"Co": 3.0}, "chief_couplings": [{"pair": "Co–Co", "distance_Å": 3.2, "neighbours": 6, "spins": "67% opposed", "J_meV": -0.36}, {"pair": "Co–Co", "distance_Å": 5.54, "neighbours": 6, "spins": "33% opposed", "J_meV": 0.02}, {"pair": "Co–Co", "distance_Å": 6.39, "neighbours": 6, "spins": "67% opposed", "J_meV": -0.08}]}, "ground_state": {"method": "r²SCAN+rVV10", "program": "dft", "energy_above_hull_meV_per_atom": 69, "magnetic_order": "antiferromagnetic"}, "notes_on_the_results": {"notes": ["They are fitted to E = −Σ J e·e over pairs of unit vectors, so a positive J favours parallel spins. There are 4 couplings, out to 7.7 Å, which take in those of longer bonds. Of the couplings, 1 is too small to tell from none, and taken as none. The fit misses the energies by 0.02 meV per spin, where those energies span 1.8 meV per spin.", "All of one atom's couplings add up to: Co +0.92 meV. In such a sum each counts as positive where it favours this order. In the model, parallel spins lie 1.7 meV per spin above this order, with the structure held.", "Cooled in UppASD, the model ends in a spiral or canted state, 0.26 meV per spin below this order. That gain is 35.9% of the cooled state's energy. In that state the Co–Co pairs at 3.20 Å that are parallel in this order have a mean cosine of −0.50, and the Co–Co pairs at 3.20 Å that are opposed in this order have a mean cosine of −0.50.", "In a classical Monte Carlo (UppASD) the cooled state orders at 2.4 K, against 5.6 K in mean field. Since that state isn't the collinear order that was calculated, neither of its temperatures is given as a value. In one direction its order has next to no stiffness, since its layers or chains are hardly coupled or since couplings cancel, and a lone layer or chain of such spins never quite orders. So the Monte Carlo's figure is only an estimate: the temperature at which the order spreads across the finite sample that was simulated, or across one of its layers. Whether and where the real crystal orders would depend on its anisotropy and on quantum fluctuations, which are left out.", "The remaining notes are on the crystal's structure and ground state.", "The crystal's relaxation began in space group C2/m with 5 atoms in the primitive cell, and ended within 0.03 Å of the higher symmetry of space group P-3m1."]}, "run_times": {"this_property": ["r²SCAN+rVV10 single point, 8 runs (20 atoms, spin-polarised): from 7 s (36 k-points) to 11 s (32 k-points) on 16 vCPUs (AMD EPYC), summing to 69 s.", "r²SCAN+rVV10 single point, 6 runs (10 atoms, spin-polarised): from 8 s (60 k-points) to 17 s (72 k-points) on 4 vCPUs (AMD EPYC), summing to 68 s.", "UppASD, classical Heisenberg Monte Carlo temperature scan with the model's ground state (4 spins and 36 couplings per cell, supercells of some thousands of spins): 66 s on 16 vCPUs (Intel Xeon).", "Together these used 41 vCPU-minutes."]}}